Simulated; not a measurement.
{"formula": "NbMn2", "space_group": "P6_3/mmc", "property": "relaxed structure and ground state", "method": {"name": "PBEsol", "program": "VASP 6.6.1", "in_general": "The crystal is relaxed with density functional theory in VASP, a plane-wave PAW code, using PBEsol, a GGA functional, with spin. DFT starts from a learned potential's guess (PET-MAD or PET-OMat) where that lies near the starting structure, and from the starting structure too where the guess goes far. A few collinear magnetic orders are tried wherever a moment survives, and the relaxation keeps the starting symmetry unless such an order lowers it. All this is at 0 K, for perfectly ordered crystals, without zero-point energy, spin–orbit coupling, a Hubbard U or long-range dispersion forces. VASP gives the energies, forces and stresses, and our own optimiser moves the atoms and the cell, with the stress corrected for the finite cutoff."}, "values": {"volume_Å3_per_atom": 12.72, "density_g_per_cm3": 8.83, "formation_energy_eV_per_atom": -0.146, "band_gap_eV": 0.0, "magnetic_order": "none"}, "structure": {"cell": {"a": 4.755, "c": 7.794}, "sites": [["Nb", "4f", "1/3", "2/3", 0.0621], ["Mn", "2a", 0, 0, 0], ["Mn", "6h", 0.8287, 0.6574, 0.25]], "relaxed_in": "PBEsol", "starting_structure": "a calculated one from the Materials Project", "before_relaxation": {"space_group": "P6_3/mmc", "cell": {"a": 5.088, "c": 7.937}, "sites": [["Nb", "4f", "1/3", "2/3", 0.0601], ["Mn", "2a", 0, 0, 0], ["Mn", "6h", 0.8302, 0.6604, 0.25]]}}, "notes_on_the_results": {"notes": ["Relaxed NbMn₂: space group P6_3/mmc, 12 atoms in the primitive cell, 12.72 Å³ per atom, 8.83 g/cm³", "Neighbours: Nb has 12 Mn (3 at 2.77 and 9 at 2.79 Å) and 4 Nb (3 at 2.91 and 1 at 2.93 Å). Mn1 has 6 Mn at 2.41 Å and 6 Nb at 2.79 Å [icosahedron]. Mn2 has 6 Mn (2 at 2.31, 2 at 2.41 and 2 at 2.44 Å) and 6 Nb (2 at 2.77 and 4 at 2.79 Å) [icosahedron].", "Formation energy: −0.146 eV per atom, from bcc Nb (space group Im-3m) and α-Mn (space group I-43m, taken as ferrimagnetic, unlike the real metal).", "Magnetism: no moments.", "No state is clearly lower than this one, of those found from 31 collinear starts. On the structure relaxed from parallel spins, rougher runs with fewer k-points give the states these energies in meV per magnetic atom, by the share of Mn1–Mn2 pairs that are opposed: half at 4.10 Å (0.3 μB on only 3/4 of the Mn), −0.5; half at 4.10 Å (0.2 μB on only 3/4 of the Mn), −0.4; no moments, 0. With each relaxed and with the full k-points, the lowest of them lies 0.4 meV per magnetic atom below this state, which is too little to count. The atoms that count as magnetic here are 3/4 of the Mn.", "Band gap (PBEsol): none, so it is a metal. The density of states at the Fermi level, averaged over about 0.1 eV, is 1.63 per eV per atom."]}, "run_times": {"this_calculation": ["VASP, PBEsol single point, 31 runs (12 atoms): from 67 s (192 k-points, light settings) to 12 min (196 k-points, spin-polarised, light settings) on 16 vCPUs, summing to 2.9 h.", "VASP, PBEsol single point, 7 runs (24 atoms, spin-polarised): from 17 min (96 k-points, light settings) to 52 min (250 k-points) on 32 vCPUs, summing to 3.3 h.", "The learned potential PET-OMat, finite-difference Hessian to precondition DFT's relaxation, 5 runs: from 10 s to 14 s (both of those: 24 atoms) on 4 vCPUs, summing to 58 s.", "VASP, PBEsol relaxation, 3 runs (12 atoms): from 5.5 min (196 k-points, 4 steps) to 36 min (144 k-points, spin-polarised, 7 steps) on 16 vCPUs, summing to 63 min.", "VASP, PBEsol relaxation, 2 runs (24 atoms, 60 k-points, spin-polarised): 80 min (9 steps) and 92 min (12 steps) on 32 vCPUs (Intel Xeon).", "VASP, PBEsol single point with band energies (12 atoms, 320 k-points, bands at 88 k-points): 5.3 min on 16 vCPUs (Intel Xeon).", "Together these used 261 vCPU-hours."]}}